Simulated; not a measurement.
{"formula": "Zr3InS", "space_group": "Cmcm", "property": "plasma frequency and Fermi velocity", "method": {"name": "r²SCAN", "program": "The DFT code and BoltzTraP2 26.3.1", "known_error": "In our tests on 28 metals, its plasma frequencies missed the measured ones by 13% in the median and were mostly too high, most of all in the magnets Fe and FeSn, at 1.7 and 2.6 times the measured."}, "notes": ["BoltzTraP2 interpolated the bands from 460 irreducible k-points. The sums over the Fermi surface are at 300 K, without spin–orbit coupling. The plasma frequency is Drude's, unscreened. All electrons are taken to have one mean free path λ, which isn't calculated. Correlations that make electrons heavier are left out."], "structure": {"cell": {"a": 3.594, "b": 12.143, "c": 9.685}, "sites": [["Zr", "4c", 0, 0.0446, 0.25], ["Zr", "8f", 0, 0.3585, 0.0465], ["In", "4c", 0, 0.7425, 0.25], ["S", "4a", 0, 0, 0]], "relaxed_in": "r²SCAN", "starting_structure": "a calculated one from the Alexandria database"}, "values": {"plasma_frequency_eV": 3.05, "rms_fermi_velocity_1e5_m_per_s": 3.6, "resistivity_times_mean_free_path_1e-16_ohm_m2": 20.3, "lowest_plasma_frequency_eV": 2.32, "highest_plasma_frequency_eV": 4.13, "resistivity_times_mean_free_path_along_best_axis_1e-16_ohm_m2": 12.2, "resistivity_times_mean_free_path_along_worst_axis_1e-16_ohm_m2": 30.6}, "ground_state": {"method": "r²SCAN", "program": "dft", "energy_above_hull_meV_per_atom": 8, "magnetic_order": "none"}, "notes_on_the_results": {"notes": ["The plasma frequency is 4.13 eV along a, 2.33 along b and 2.32 along c, with a root mean square of 3.05. On their own k-mesh, these sums have 0.58 states per eV and atom at the Fermi level.", "The resistivity times λ is 12.2 × 10⁻¹⁶ Ω m² along a, 29.8 along c and 30.6 along b, with a harmonic mean of 20.3."]}, "run_times": {"this_property": ["r²SCAN single point with band energies, 5 runs (10 atoms, 288 k-points): from 8 s (bands at 171 k-points) to 20 s (bands at 460 k-points) on 16 vCPUs (AMD EPYC), summing to 72 s.", "BoltzTraP2, band interpolation and Boltzmann transport, 3 runs (10 atoms, 8 bands): from 3 s (88 irreducible k-points) to 5 s (460 irreducible k-points) on 4 vCPUs (Intel Xeon), summing to 11 s.", "Together these used 20 vCPU-minutes."]}}